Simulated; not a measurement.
{"formula": "Sr3Sn13", "space_group": "Amm2", "property": "electric field gradients and quadrupole couplings", "method": {"name": "r²SCAN", "program": "dft", "known_error": "In our tests on 74 crystals, 83 quadrupole couplings of various elements lay typically 10% from the measured ones, and within 25% four times in five, though small ones can be far off."}, "notes": ["The gradients are for atoms at rest. Vzz is the tensor's principal value of largest size. A coupling is the size of eQVzz/h, for the isotope's tabulated quadrupole moment Q (Stone, IAEA, INDC(NDS)-0833, 2021). A site's number counts its element's sites in the structure's order.", "Spin–orbit coupling is left out, which can move the gradients at and beside Sn. In our tests it moved some heavy elements' by next to nothing, and Bi's in Bi₂Se₃ by over half.", "The remaining notes are on the crystal's structure and ground state.", "r²SCAN puts grey tin, the reference for Sn, about 0.1 eV per atom too far below white tin, the metal (against the real difference in Mehl et al., arXiv:2010.07168). So a metal's formation energy can be about 0.1 eV too high for each Sn atom, as our fit to measured intermetallics also finds, with a wide scatter. That changes its energy above the hull only where elemental Sn is a competing phase."], "caution": "Some of these results are doubtful; see the notes after them.", "values": {"sites": {"Sr1": {"Vzz_1e21_V_per_m2": 2.5, "asymmetry": 0.21, "Vzz_axis": "along a", "isotope": "87Sr", "quadrupole_coupling_size_MHz": 18.4, "highest_NQR_line_MHz": 3.06}, "Sr2": {"Vzz_1e21_V_per_m2": 1.79, "asymmetry": 0.56, "Vzz_axis": "at 34° to its shortest bond (to Sn)", "isotope": "87Sr", "quadrupole_coupling_size_MHz": 13.2, "highest_NQR_line_MHz": 2.15}, "Sn1": {"Vzz_1e21_V_per_m2": 10.7, "asymmetry": 0.25}, "Sn2": {"Vzz_1e21_V_per_m2": -9.94, "asymmetry": 0.03}, "Sn3": {"Vzz_1e21_V_per_m2": 6.02, "asymmetry": 0.41}, "Sn4": {"Vzz_1e21_V_per_m2": 11.1, "asymmetry": 0.46}, "Sn5": {"Vzz_1e21_V_per_m2": 7.65, "asymmetry": 0.52}, "Sn6": {"Vzz_1e21_V_per_m2": 3.99, "asymmetry": 0.92}, "Sn7": {"Vzz_1e21_V_per_m2": 7.85, "asymmetry": 0.83}}}, "structure": {"cell": {"a": 11.2, "b": 6.924, "c": 12.212}, "sites": [["Sr", "2a", 0, 0, 0], ["Sr", "4c", 0.2299, 0, 0.3401], ["Sn", "2a", 0, 0, 0.529], ["Sn", "2b", 0.5, 0, 0.1169], ["Sn", "2b", 0.5, 0, 0.5186], ["Sn", "4c", 0.2548, 0, 0.8209], ["Sn", "4d", 0, 0.2172, 0.7396], ["Sn", "4e", 0.5, 0.2244, 0.8175], ["Sn", "8f", 0.2582, 0.2227, 0.6004]], "relaxed_in": "r²SCAN", "starting_structure": "a calculated one from the Alexandria database"}, "ground_state": {"method": "r²SCAN", "program": "dft", "energy_above_hull_meV_per_atom": 116, "magnetic_order": "none"}, "notes_on_the_results": {"notes": ["At Sn1, Sn2, Sn3, Sn4, Sn5, Sn6 and Sn7, a coarser mesh of k-points may change the gradient by up to a quarter, or by 0.04 × 10²¹ V/m² where it is small.", "Where the asymmetry is near 1, Vzz's sign and axis say little."]}, "run_times": {"this_property": ["r²SCAN single point with electric field gradients, 2 runs (16 atoms): 17 s (180 k-points) and 39 s (480 k-points) on 16 vCPUs (AMD EPYC)."]}}